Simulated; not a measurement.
{"formula": "WRu7", "space_group": "P-6m2", "property": "optical response and colour of a metal", "method": {"name": "r²SCAN", "program": "dft", "known_error": "In our tests on 21 metals, its reflectance near 633 nm missed the measured one by 4 percentage points in the median, but by 19 to 28 in copper, TiN and AuAl₂, and in an earlier test by 38 in VN."}, "notes": ["The spectrum is that of independent particles, without local fields or spin–orbit coupling. The free electrons' damping isn't calculated, but taken as 0.1 eV. The transitions between bands are smeared by 0.1 eV, and their lifetimes, which would smooth peaks and dips, are left out.", "A reflectance is a flat surface's at normal incidence, and the colour is that of its mirror reflection in daylight. They and ε are means over polarisations. The film is free-standing and has that mean ε, and the sunlight is AM1.5G. The sphere is far smaller than the wavelength, and a value for a range is a mean over photon energy.", "The lowest plasmon is taken as the first energy at which ε₁ rises through zero with an ε₂ under 2, or under 5 if that zero is sharp. The strongest peak of energy loss can lie far higher. Over 8 eV ε₁ often grazes zero, so the plasmon can be many eV wide, and another zero could have counted. Its energy hasn't been tested against measurement."], "values": {"unscreened_plasma_energy_of_free_electrons_eV": 5.96, "least_unscreened_plasma_energy_over_polarisations_eV": 5.72, "polarisation_of_plasmon_and_onset": "along c", "lowest_plasmon_eV": 10.91, "interband_onset_eV": null, "reflectance_percent": {"450 nm": 67, "550 nm": 69, "633 nm": 68, "650 nm": 68}, "permittivity_at_633_nm": {"ε1": -1.1, "ε2": 49}, "interband_ε2": {"0.5 eV": 144, "0.75 eV": 69, "1 eV": 49, "1.25 eV": 44, "1.5 eV": 45, "2 eV": 48, "3 eV": 33, "5 eV": 11}, "plasmonic_quality_−ε1/ε2_at_633_nm": 0.02, "colour_CIELAB": {"L*": 86, "a*": -1, "b*": 1, "C*": 2}, "sunlight_absorbed_by_an_opaque_piece_percent": 30, "daylight_through_a_10_nm_film_percent": 7, "width_of_hyperbolic_range_eV": 0.0, "absorption_of_a_small_sphere_in_water_um2_per_um3": {"400 to 700 nm": 6.5, "700 to 1350 nm": 2.7}, "mean_interband_ε2_from_800_to_2500_nm": 61}, "structure": {"cell": {"a": 5.44, "c": 4.299}, "sites": [["W", "1a", 0, 0, 0], ["Ru", "1d", "1/3", "2/3", 0.5], ["Ru", "3j", 0.4966, 0.5034, 0], ["Ru", "3k", 0.8309, 0.1691, 0.5]], "relaxed_in": "r²SCAN", "starting_structure": "an ordered model of a disordered alloy, made by putting other elements into a structure from the Materials Project or the Crystallography Open Database and relaxing it with the learned potential PET-OMat"}, "ground_state": {"method": "r²SCAN", "program": "dft", "energy_above_hull_meV_per_atom": 0, "magnetic_order": "none"}, "notes_on_the_results": {"notes": ["The free electrons' plasma energy is 5.96 eV (5.7 across c and 6.4 along c). The plasmon is given for light polarised along c, where the crystal conducts best. With the transitions between bands, the lowest plasmon lies at 10.91 eV, where that polarisation's ε₁ rises through zero and ε₂, with the free electrons' part, is 1.0.", "For light polarised along c, the ε₂ of the transitions between bands is already over 1 at 0.3 eV, the lowest energy that is looked at, so no onset is given. A clear window, in which it stays under 1 just above the plasmon, is looked for only where the plasmon lies under 5 eV.", "At 633 nm, by axis, ε is 4.5 + 54i across c and −12 + 40i along c. Depending on the polarisation, it reflects 67% across c and 70% along c, a contrast of 2 points by the unrounded values.", "The absorption of a small sphere of it in water has no strong, clear peak between 0.5 and 5 eV, but rises to 27 μm² per μm³ by 5 eV. The sphere's plasmon needs ε₁ near −3.5 and a small ε₂.", "From 1.15 eV to 2.17 eV, ε₁ is negative for one polarisation and positive for another. But to count as hyperbolic it has to be larger in size than ε₂ in both, and no such range is 0.05 eV wide. Within that stretch it comes nearest at 1.48 eV, where ε is 17 + 46i across c and −25 + 46i along c."]}, "run_times": {"this_property": ["r²SCAN single point with independent-particle optics (8 atoms, 640 k-points, 75 empty bands): 60 min on 4 vCPUs (Intel Xeon)."]}}